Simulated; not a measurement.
{"formula": "V4W3Mo", "space_group": "Pmmm", "property": "orbital make-up of the electronic states", "method": {"name": "r²SCAN, with Löwdin's projections of the states", "program": "our DFT code", "known_error": "In our tests on 61 crystals, our DFT code and VASP agreed within 0.05 eV on a centre and 1 point on a share nine times in ten, but another choice of orbitals often changes a share by 10 to 60% of itself, and typically moves a centre by 0.1 eV, or by 0.3 for an early metal's d and 0.7 for a metal's p."}, "notes": ["Our DFT code projects the states on free atoms' orbitals, made orthogonal by Löwdin's method, and our own script averages over energy, so counts and shares are approximate.", "A shell's centre is the mean energy of the middle 80% of its filled states, over all its element's atoms, and its marks are the means around their 10% and 90% points. Its count includes its share of the bonds, so a formally empty shell has one too.", "Energies are from the Fermi level, and states are counted down to −17 eV. A shell may have gaps between its marks, so its centre is a mean and needn't be a level. Weight in a distant band can pull a mark far out, and the centre too.", "Densities of states are of both spins, and are converged to about 5%, except beside narrow peaks and in dips. Those at the Fermi level are averaged over about 0.1 eV, so beside a steep edge they take in its tail.", "The rest of the states lies in shells that aren't named, such as most elements' outer s, or in no orbital, as between the atoms. Most metals' empty p shells aren't projected on, so their neighbours' counts and shares take in part of that weight.", "These states are calculated without spin–orbit coupling, which would split W 5d."], "structure": {"cell": {"a": 3.067, "b": 4.332, "c": 8.658}, "sites": [["V", "1a", 0, 0, 0], ["V", "1c", 0, 0, 0.5], ["V", "2r", 0, 0.5, 0.2513], ["W", "1f", 0.5, 0.5, 0], ["W", "2s", 0.5, 0, 0.2493], ["Mo", "1h", 0.5, 0.5, 0.5]], "relaxed_in": "r²SCAN", "starting_structure": "a calculated one from the Alexandria database"}, "values": {"filled_shells": {"V 3d": {"electrons_per_atom": 3.9, "centre_eV": -1.6, "lower_mark_eV": -3.7, "upper_mark_eV": -0.3}, "W 5d": {"electrons_per_atom": 5.0, "centre_eV": -2.18, "lower_mark_eV": -4.0, "upper_mark_eV": -0.5}, "Mo 4d": {"electrons_per_atom": 5.4, "centre_eV": -2.11, "lower_mark_eV": -3.9, "upper_mark_eV": -0.5}}, "states_at_the_fermi_level_per_eV_per_atom": 0.79, "mean_states_per_eV_per_atom_in_ranges_from_the_fermi_level": {"−1.5 to 0 eV": 1.4, "−0.3 to 0 eV": 1.11, "0 to 0.3 eV": 0.56, "0 to 1.5 eV": 0.49}, "shares_at_the_fermi_level_percent": {"V 3d": 48, "W 5d": 27, "Mo 4d": 9, "the rest": 16}, "states_at_the_fermi_level_per_eV_per_atom_of_its_element": {"V 3d": 0.76, "W 5d": 0.58, "Mo 4d": 0.54}}, "ground_state": {"method": "r²SCAN", "program": "our DFT code", "energy_above_hull_meV_per_atom": 7, "magnetic_order": "none"}, "notes_on_the_results": {"notes": ["Within 1.5 eV of the Fermi level the density of states, per eV and atom and averaged over about 0.1 eV, is highest (1.82) at −0.55 eV. It stays above half of that from −2.28 to −0.03 eV, which reaches beyond those 1.5 eV. Within 1.5 eV of the Fermi level it is lowest (0.39) at +0.55 eV."]}, "run_times": {"this_property": ["Our DFT code, r²SCAN single point with density of states (8 atoms, 384 k-points, 2,520-point k-mesh for the density of states): 18 s on 16 vCPUs (AMD EPYC)."]}}